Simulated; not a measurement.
{"material": "Cu₃Au(111) on HfSiO₄(101) (zircon structure)", "family": "metal films on oxides and halides", "design": {"metal": "Cu3Au(111)", "substrate": "HfSiO4(101)"}, "interface": "Cu₃Au(111) on HfSiO₄(101) (zircon structure)", "metal_structure": "L1₂", "model": "A clean film on a clean face, at 0 K. It is strained to a common cell with at least six of its atoms to a layer, and never to a smaller one or a multiple of that, even where the two lattices match, so it usually meets the face at many different sites. The work of adhesion is the work to part them, or twice the metal's surface energy if that is less. The contact angle follows from it by the Young–Dupré equation.", "method": "r²SCAN+rVV10 with PAW at 450 eV, in the DFT code. The learned potential PET-MAD searched for the face's reconstruction and the film's placing, and DFT relaxed the lowest that it found, with the ceramic's lower half held and the film's outer layers rigid. There is no dipole correction. Each material's crystal and surface energy, and an insulator's band edges, were calculated once beforehand, and aren't among this design's timed runs.", "check_against_measurements": {"summary": "The work of adhesion was compared with published wetting, mostly read at second hand (Harding 1970, Ogino 1973, Li 1992, Gladkikh 2015, and others). Nearly all is of liquid drops, whose works were divided by 0.78, the median ratio of the liquids' measured tensions to the calculated surface energies. On 46 pairs, changes were 0.73 J/m² off, against 0.84 for predicting none, but changes of substrate alone were no better than predicting none, and Fe, Co and Ni on silica came out about 1 J/m² too low. So the least change is supported only for a change of metal. A single contact angle, fitted to all pairs, does better, at 0.60. Pairs that reacted in the laboratory were left out, though some are allowed here, such as Ti on MgO. The angle was not scored, and the height and the barrier are unchecked. Three pairs that were found later, on Y₂O₃ and BaTiO₃, were missed by 0.4 to 0.6 J/m², and leave those figures nearly as they are. Only 16 of the listed crystals were compared, so the rest are unchecked, as are films of Sb, Bi and compounds.", "properties": {"work of adhesion": {"bar": "missed, with an error in a change of 0.73 J/m² where at most 0.45 was allowed, and 73% of signs right where 80% were needed", "least_change_taken_as_resolved": "0.8 J/m²"}}, "failed": {"a work of adhesion's change between two substrates": "an error in a change of 0.68 J/m², against a bar of 0.45 and 0.60 for predicting no change"}}, "warnings": ["The film is perfectly ordered, and none of its elements is let gather at a face. Its contact angle is only formal."], "work_of_adhesion_J_per_m2": 0.97, "work_to_part_J_per_m2": 0.97, "work_to_part_before_sides_relax_J_per_m2": 1.2, "work_to_part_by_PET_MAD_J_per_m2": 0.69, "given_back_as_sides_relax_J_per_m2": {"film": 0.11, "ceramic": 0.12}, "contact_angle_degrees": 114, "metal_surface_energy_J_per_m2": 1.63, "ceramic_surface_energy_mean_of_both_faces_J_per_m2": 2.01, "first_layer_above_highest_ceramic_atom_angstrom": 2.29, "first_layer_to_nearest_ceramic_atom": {"Au–Hf": {"least_angstrom": 2.75, "mean_angstrom": 3.29, "film_atoms": 6, "film_atoms_near_the_least": 2, "near_means_within_angstrom": 0.35}, "Au–O": {"least_angstrom": 2.64, "mean_angstrom": 2.92, "film_atoms": 6, "film_atoms_near_the_least": 4, "near_means_within_angstrom": 0.35}, "Au–Si": {"least_angstrom": 3.29, "mean_angstrom": 3.94, "film_atoms": 6, "film_atoms_near_the_least": 2, "near_means_within_angstrom": 0.35}, "Cu–Hf": {"least_angstrom": 2.71, "mean_angstrom": 3.21, "film_atoms": 18, "film_atoms_near_the_least": 6, "near_means_within_angstrom": 0.35}, "Cu–O": {"least_angstrom": 2.16, "mean_angstrom": 2.78, "film_atoms": 18, "film_atoms_near_the_least": 5, "near_means_within_angstrom": 0.35}, "Cu–Si": {"least_angstrom": 3.27, "mean_angstrom": 3.81, "film_atoms": 18, "film_atoms_near_the_least": 8, "near_means_within_angstrom": 0.35}}, "in_the_top_angstrom_of_a_cell_of_the_bare_face": "4 O, 1 Hf and 1 Si", "area_angstrom2": 145.6, "film_principal_strains": [0.0296, -0.0143], "angle_as_laid_between_film_shortest_in_plane_bond_and_face_shortest_repeat_degrees": 19.5, "k_mesh": [3, 2, 1], "electron_barrier_with_HSE06_edges_eV": 3.98, "ceramic_HSE06_gap_on_its_mesh_eV": 7.3, "barrier_range_over_the_middle_atoms_eV": 0.98, "barrier_definition": "The bulk's HSE06 conduction edge, lined up on the electrostatic potential at the slab's middle atoms, less the slab's r²SCAN+rVV10 Fermi level. The range is the span of those atoms' line-ups. That span is between single sites of a thin, relaxed slab, and isn't the mean's error. In 173 test designs the innermost atoms alone moved the mean by at most about 0.25 eV.", "bulk_HSE06_and_r2SCAN_edges_seconds_on_16_CPUs": 36, "crystals": ["Cu₃Au is indexed in Pm-3m, with a = 3.716 Å, as DFT relaxed it. It started from the Crystallography Open Database's entry 9013496, which PET-MAD relaxed first."], "structure_relaxed_by_PET_MAD": {"cell_angstrom": [[2.295, 10.556, 0.0], [-12.648, 5.278, 0.0], [0.0, 0.0, 27.09]], "elements": ["Hf", "Hf", "Hf", "Hf", "Hf", "O", "O", "O", "O", "O", "O", "O", "O", "O", "O", "O", "O", "O", "O", "O", "O", "O", "O", "O", "O", "Si", "Si", "Si", "Si", "Si", "Si", "Si", "Si", "Si", "Si", "O", "O", "O", "O", "O", "O", "O", "O", "O", "O", "O", "O", "O", "O", "O", "O", "O", "O", "O", "O", "Hf", "Hf", "Hf", "Hf", "Hf", "Hf", "Hf", "Hf", "Hf", "Hf", "O", "O", "O", "O", "O", "O", "O", "O", "O", "O", "O", "O", "O", "O", "O", "O", "O", "O", "O", "O", "Si", "Si", "Si", "Si", "Si", "Si", "Si", "Si", "Si", "Si", "O", "O", "O", "O", "O", "O", "O", "O", "O", "O", "O", "O", "O", "O", "O", "O", "O", "O", "O", "O", "Hf", "Hf", "Hf", "Hf", "Hf", "Cu", "Cu", "Cu", "Cu", "Cu", "Cu", "Cu", "Cu", "Cu", "Cu", "Cu", "Cu", "Cu", "Cu", "Cu", "Cu", "Cu", "Cu", "Au", "Au", "Au", "Au", "Au", "Au", "Cu", "Cu", "Cu", "Cu", "Cu", "Cu", "Cu", "Cu", "Cu", "Cu", "Cu", "Cu", "Cu", "Cu", "Cu", "Cu", "Cu", "Cu", "Au", "Au", "Au", "Au", "Au", "Au", "Cu", "Cu", "Cu", "Cu", "Cu", "Cu", "Cu", "Cu", "Cu", "Cu", "Cu", "Cu", "Cu", "Cu", "Cu", "Cu", "Cu", "Cu", "Au", "Au", "Au", "Au", "Au", "Au", "Cu", "Cu", "Cu", "Cu", "Cu", "Cu", "Cu", "Cu", "Cu", "Cu", "Cu", "Cu", "Cu", "Cu", "Cu", "Cu", "Cu", "Cu", "Au", "Au", "Au", "Au", "Au", "Au"], "positions_angstrom": [[-6.343, 6.739, 5.626], [-7.954, 12.017, 5.626], [-11.861, 6.739, 5.626], [-0.824, 6.739, 5.626], [-2.436, 12.017, 5.626], [-5.358, 8.475, 5.501], [-6.969, 13.753, 5.501], [-10.876, 8.475, 5.501], [0.16, 8.475, 5.501], [-3.746, 3.197, 5.501], [-3.808, 10.568, 5.5], [-7.715, 5.29, 5.5], [-9.327, 10.568, 5.5], [1.71, 10.568, 5.5], [-2.197, 5.29, 5.5], [-2.447, 7.94, 5.895], [-6.354, 2.662, 5.895], [-7.966, 7.94, 5.895], [-9.577, 13.218, 5.895], [-0.836, 2.662, 5.895], [-4.787, 5.587, 6.289], [-6.399, 10.865, 6.289], [-10.306, 5.587, 6.289], [0.731, 5.587, 6.289], [-0.88, 10.865, 6.289], [-5.057, 9.872, 6.246], [-8.964, 4.594, 6.246], [-10.575, 9.872, 6.246], [0.462, 9.872, 6.246], [-3.445, 4.594, 6.246], [-7.91, 7.898, 7.476], [-9.521, 13.176, 7.476], [-0.78, 2.62, 7.476], [-2.392, 7.898, 7.476], [-4.003, 13.176, 7.476], [-6.574, 6.909, 7.64], [-8.186, 12.187, 7.64], [-12.093, 6.909, 7.64], [-1.056, 6.909, 7.64], [-2.667, 12.187, 7.64], [-4.939, 9.785, 7.919], [-8.846, 4.507, 7.919], [-10.458, 9.785, 7.919], [0.579, 9.785, 7.919], [-3.328, 4.507, 7.919], [-3.66, 7.317, 8.279], [-5.272, 12.595, 8.279], [-9.179, 7.317, 8.279], [-10.79, 12.595, 8.279], [-2.049, 2.039, 8.279], [-7.724, 9.281, 8.279], [-9.336, 14.559, 8.279], [-0.594, 4.003, 8.279], [-2.206, 9.281, 8.279], [-6.113, 4.003, 8.279], [-5.066, 5.793, 8.593], [-6.678, 11.071, 8.593], [-10.585, 5.793, 8.593], [0.452, 5.793, 8.593], [-1.159, 11.071, 8.593], [-3.98, 9.083, 9.637], [-7.892, 3.803, 9.648], [-9.505, 9.075, 9.641], [1.529, 9.075, 9.656], [-2.382, 3.803, 9.632], [-6.809, 5.563, 10.032], [-8.44, 10.853, 10.044], [-12.355, 5.572, 10.006], [-1.313, 5.576, 10.01], [-2.909, 10.853, 9.996], [-5.36, 7.537, 10.009], [-6.994, 12.831, 9.992], [-10.901, 7.54, 9.991], [0.161, 7.529, 10.041], [-3.755, 2.257, 10.006], [-5.672, 10.371, 10.315], [-9.598, 5.112, 10.378], [-11.235, 10.334, 10.356], [-0.191, 10.328, 10.395], [-4.093, 5.033, 10.316], [-2.451, 7.985, 10.656], [-4.095, 13.23, 10.643], [-7.997, 7.93, 10.633], [-9.609, 13.248, 10.68], [-0.873, 2.688, 10.65], [-6.652, 6.977, 10.801], [-8.274, 12.275, 10.805], [-12.198, 6.983, 10.776], [-1.152, 6.973, 10.81], [-2.766, 12.257, 10.784], [-5.561, 10.278, 11.962], [-9.469, 4.997, 12.028], [-11.088, 10.234, 12.0], [-0.061, 10.236, 12.048], [-3.988, 4.952, 11.963], [-4.242, 9.292, 11.952], [-8.186, 3.975, 11.988], [-9.804, 9.213, 11.96], [1.282, 9.289, 12.042], [-2.652, 3.995, 11.98], [-6.577, 6.961, 12.4], [-8.154, 12.292, 12.403], [-12.131, 6.946, 12.372], [-1.114, 6.901, 12.408], [-2.698, 12.191, 12.376], [-6.855, 9.638, 12.653], [-8.498, 14.999, 12.794], [0.294, 4.362, 12.833], [-1.273, 9.535, 12.88], [-5.243, 4.308, 12.731], [-3.763, 6.382, 12.653], [-5.322, 11.646, 12.766], [-9.141, 6.344, 12.89], [-10.735, 11.6, 12.779], [-2.168, 1.101, 12.829], [-2.769, 8.113, 12.726], [-6.637, 2.848, 12.729], [-8.212, 8.176, 12.699], [-9.829, 13.425, 12.776], [-1.122, 2.874, 12.719], [-4.859, 12.702, 15.331], [-8.84, 15.944, 14.791], [-12.533, 19.726, 15.269], [-3.78, 17.951, 15.094], [-7.619, 21.508, 15.047], [-13.765, 14.454, 14.989], [-2.465, 13.539, 15.186], [-6.351, 16.945, 15.012], [-10.144, 20.509, 14.959], [-1.382, 18.849, 15.336], [-7.493, 11.759, 15.062], [-11.288, 15.238, 15.225], [-4.341, 15.187, 15.217], [-8.165, 18.665, 15.236], [-12.002, 22.287, 15.173], [-5.528, 9.942, 15.182], [-9.34, 13.402, 15.437], [-13.13, 17.075, 14.923], [-3.044, 10.903, 15.093], [-6.828, 14.308, 15.169], [-10.618, 17.834, 15.272], [-1.844, 16.207, 15.183], [-5.758, 19.685, 15.274], [-11.855, 12.677, 15.142], [-3.97, 9.788, 17.325], [-7.802, 13.282, 17.368], [-11.703, 16.735, 17.322], [-2.838, 15.017, 17.3], [-6.696, 18.516, 17.347], [-10.552, 21.989, 17.237], [-1.461, 10.607, 17.179], [-5.366, 14.153, 17.358], [-9.147, 17.654, 17.354], [-0.38, 15.898, 17.328], [-4.165, 19.398, 17.314], [-10.424, 12.358, 17.384], [-3.406, 12.338, 17.33], [-7.271, 15.926, 17.214], [-11.077, 19.419, 17.312], [-2.293, 17.624, 17.339], [-8.459, 10.712, 17.267], [-12.244, 14.136, 17.282], [-2.047, 7.993, 17.299], [-5.955, 11.466, 17.295], [-9.721, 15.072, 17.313], [-0.929, 13.211, 17.279], [-4.792, 16.781, 17.24], [-8.609, 20.3, 17.231], [-1.914, 12.086, 19.444], [-5.748, 15.605, 19.444], [-9.581, 19.124, 19.444], [-0.766, 17.364, 19.444], [-6.895, 10.327, 19.444], [-10.729, 13.846, 19.444], [-4.405, 11.207, 19.444], [-8.238, 14.725, 19.444], [-12.072, 18.244, 19.444], [-3.257, 16.484, 19.444], [-7.09, 20.003, 19.444], [-13.219, 12.966, 19.444], [-2.488, 9.447, 19.444], [-6.321, 12.966, 19.444], [-10.155, 16.484, 19.444], [-1.34, 14.725, 19.444], [-5.174, 18.244, 19.444], [-9.007, 21.762, 19.444], [-3.831, 13.846, 19.445], [-7.664, 17.364, 19.445], [-11.498, 20.883, 19.445], [-2.683, 19.123, 19.445], [-8.812, 12.086, 19.445], [-12.646, 15.605, 19.445], [-4.852, 12.673, 21.59], [-8.686, 16.191, 21.59], [-12.519, 19.71, 21.59], [-3.704, 17.951, 21.59], [-7.538, 21.469, 21.59], [-13.667, 14.432, 21.59], [-2.362, 13.552, 21.59], [-6.195, 17.071, 21.59], [-10.029, 20.59, 21.59], [-1.214, 18.83, 21.59], [-7.343, 11.793, 21.59], [-11.176, 15.312, 21.59], [-4.278, 15.312, 21.59], [-8.112, 18.83, 21.59], [-11.945, 22.349, 21.59], [-5.426, 10.034, 21.59], [-9.26, 13.552, 21.59], [-13.093, 17.071, 21.59], [-2.936, 10.913, 21.59], [-6.769, 14.432, 21.59], [-10.602, 17.951, 21.59], [-1.788, 16.191, 21.59], [-5.621, 19.71, 21.59], [-11.75, 12.673, 21.59]]}, "structure_relaxed_by_DFT": {"cell_angstrom": [[2.295, 10.556, 0.0], [-12.648, 5.278, 0.0], [0.0, 0.0, 27.09]], "elements": ["Hf", "Hf", "Hf", "Hf", "Hf", "O", "O", "O", "O", "O", "O", "O", "O", "O", "O", "O", "O", "O", "O", "O", "O", "O", "O", "O", "O", "Si", "Si", "Si", "Si", "Si", "Si", "Si", "Si", "Si", "Si", "O", "O", "O", "O", "O", "O", "O", "O", "O", "O", "O", "O", "O", "O", "O", "O", "O", "O", "O", "O", "Hf", "Hf", "Hf", "Hf", "Hf", "Hf", "Hf", "Hf", "Hf", "Hf", "O", "O", "O", "O", "O", "O", "O", "O", "O", "O", "O", "O", "O", "O", "O", "O", "O", "O", "O", "O", "Si", "Si", "Si", "Si", "Si", "Si", "Si", "Si", "Si", "Si", "O", "O", "O", "O", "O", "O", "O", "O", "O", "O", "O", "O", "O", "O", "O", "O", "O", "O", "O", "O", "Hf", "Hf", "Hf", "Hf", "Hf", "Cu", "Cu", "Cu", "Cu", "Cu", "Cu", "Cu", "Cu", "Cu", "Cu", "Cu", "Cu", "Cu", "Cu", "Cu", "Cu", "Cu", "Cu", "Au", "Au", "Au", "Au", "Au", "Au", "Cu", "Cu", "Cu", "Cu", "Cu", "Cu", "Cu", "Cu", "Cu", "Cu", "Cu", "Cu", "Cu", "Cu", "Cu", "Cu", "Cu", "Cu", "Au", "Au", "Au", "Au", "Au", "Au", "Cu", "Cu", "Cu", "Cu", "Cu", "Cu", "Cu", "Cu", "Cu", "Cu", "Cu", "Cu", "Cu", "Cu", "Cu", "Cu", "Cu", "Cu", "Au", "Au", "Au", "Au", "Au", "Au", "Cu", "Cu", "Cu", "Cu", "Cu", "Cu", "Cu", "Cu", "Cu", "Cu", "Cu", "Cu", "Cu", "Cu", "Cu", "Cu", "Cu", "Cu", "Au", "Au", "Au", "Au", "Au", "Au"], "positions_angstrom": [[-6.343, 6.739, 5.626], [-7.954, 12.017, 5.626], [-11.861, 6.739, 5.626], [-0.824, 6.739, 5.626], [-2.436, 12.017, 5.626], [-5.358, 8.475, 5.501], [-6.969, 13.753, 5.501], [-10.876, 8.475, 5.501], [0.16, 8.475, 5.501], [-3.746, 3.197, 5.501], [-3.808, 10.568, 5.5], [-7.715, 5.29, 5.5], [-9.327, 10.568, 5.5], [1.71, 10.568, 5.5], [-2.197, 5.29, 5.5], [-2.447, 7.94, 5.895], [-6.354, 2.662, 5.895], [-7.966, 7.94, 5.895], [-9.577, 13.218, 5.895], [-0.836, 2.662, 5.895], [-4.787, 5.587, 6.289], [-6.399, 10.865, 6.289], [-10.306, 5.587, 6.289], [0.731, 5.587, 6.289], [-0.88, 10.865, 6.289], [-5.057, 9.872, 6.246], [-8.964, 4.594, 6.246], [-10.575, 9.872, 6.246], [0.462, 9.872, 6.246], [-3.445, 4.594, 6.246], [-7.91, 7.898, 7.476], [-9.521, 13.176, 7.476], [-0.78, 2.62, 7.476], [-2.392, 7.898, 7.476], [-4.003, 13.176, 7.476], [-6.574, 6.909, 7.64], [-8.186, 12.187, 7.64], [-12.093, 6.909, 7.64], [-1.056, 6.909, 7.64], [-2.667, 12.187, 7.64], [-4.939, 9.785, 7.919], [-8.846, 4.507, 7.919], [-10.458, 9.785, 7.919], [0.579, 9.785, 7.919], [-3.328, 4.507, 7.919], [-3.66, 7.317, 8.279], [-5.272, 12.595, 8.279], [-9.179, 7.317, 8.279], [-10.79, 12.595, 8.279], [-2.049, 2.039, 8.279], [-7.724, 9.281, 8.279], [-9.336, 14.559, 8.279], [-0.594, 4.003, 8.279], [-2.206, 9.281, 8.279], [-6.113, 4.003, 8.279], [-5.066, 5.793, 8.593], [-6.678, 11.071, 8.593], [-10.585, 5.793, 8.593], [0.452, 5.793, 8.593], [-1.159, 11.071, 8.593], [-3.976, 9.081, 9.641], [-7.889, 3.801, 9.656], [-9.503, 9.071, 9.647], [1.532, 9.073, 9.663], [-2.379, 3.801, 9.639], [-6.808, 5.566, 10.018], [-8.444, 10.857, 10.028], [-12.362, 5.579, 9.984], [-1.316, 5.582, 9.994], [-2.91, 10.858, 9.982], [-5.367, 7.541, 9.996], [-6.994, 12.829, 9.982], [-10.906, 7.541, 9.976], [0.157, 7.529, 10.034], [-3.76, 2.26, 9.997], [-5.665, 10.38, 10.294], [-9.608, 5.12, 10.372], [-11.253, 10.322, 10.34], [-0.201, 10.335, 10.385], [-4.089, 5.042, 10.305], [-2.454, 7.986, 10.645], [-4.097, 13.232, 10.626], [-8.005, 7.924, 10.615], [-9.603, 13.26, 10.656], [-0.874, 2.691, 10.636], [-6.658, 6.98, 10.793], [-8.28, 12.277, 10.793], [-12.202, 6.984, 10.761], [-1.157, 6.973, 10.805], [-2.771, 12.26, 10.777], [-5.56, 10.284, 11.942], [-9.471, 5.004, 12.025], [-11.095, 10.24, 11.987], [-0.063, 10.238, 12.04], [-3.984, 4.95, 11.953], [-4.24, 9.292, 11.93], [-8.182, 3.982, 11.966], [-9.801, 9.226, 11.942], [1.29, 9.301, 12.015], [-2.642, 3.994, 11.964], [-6.582, 6.966, 12.39], [-8.17, 12.288, 12.391], [-12.136, 6.942, 12.354], [-1.135, 6.889, 12.403], [-2.709, 12.19, 12.37], [-6.862, 9.641, 12.601], [-8.492, 14.99, 12.788], [0.308, 4.351, 12.836], [-1.272, 9.518, 12.858], [-5.246, 4.296, 12.699], [-3.763, 6.378, 12.652], [-5.325, 11.657, 12.734], [-9.135, 6.354, 12.877], [-10.767, 11.636, 12.707], [-2.17, 1.101, 12.817], [-2.772, 8.11, 12.724], [-6.642, 2.849, 12.729], [-8.207, 8.186, 12.694], [-9.826, 13.425, 12.765], [-1.11, 2.862, 12.717], [-4.84, 12.708, 15.343], [-8.825, 15.968, 14.861], [-12.523, 19.734, 15.279], [-3.765, 17.96, 15.128], [-7.593, 21.51, 15.129], [-13.752, 14.445, 14.997], [-2.448, 13.532, 15.198], [-6.35, 16.931, 15.016], [-10.122, 20.512, 14.966], [-1.366, 18.846, 15.338], [-7.48, 11.735, 15.095], [-11.3, 15.24, 15.235], [-4.332, 15.186, 15.22], [-8.167, 18.638, 15.24], [-11.993, 22.282, 15.163], [-5.522, 9.917, 15.212], [-9.322, 13.404, 15.424], [-13.128, 17.052, 14.944], [-3.041, 10.899, 15.098], [-6.813, 14.298, 15.156], [-10.631, 17.85, 15.273], [-1.842, 16.199, 15.162], [-5.764, 19.66, 15.278], [-11.837, 12.66, 15.129], [-3.961, 9.772, 17.323], [-7.802, 13.268, 17.35], [-11.693, 16.723, 17.312], [-2.828, 15.01, 17.292], [-6.694, 18.491, 17.337], [-10.539, 21.979, 17.225], [-1.445, 10.592, 17.177], [-5.361, 14.141, 17.346], [-9.15, 17.629, 17.337], [-0.372, 15.886, 17.308], [-4.174, 19.392, 17.319], [-10.404, 12.344, 17.364], [-3.392, 12.322, 17.326], [-7.264, 15.915, 17.205], [-11.072, 19.406, 17.317], [-2.287, 17.618, 17.32], [-8.434, 10.675, 17.283], [-12.24, 14.113, 17.278], [-2.044, 7.974, 17.286], [-5.938, 11.464, 17.284], [-9.716, 15.053, 17.304], [-0.921, 13.203, 17.272], [-4.781, 16.764, 17.234], [-8.606, 20.278, 17.231], [-1.909, 12.072, 19.412], [-5.743, 15.591, 19.412], [-9.576, 19.11, 19.412], [-0.762, 17.35, 19.412], [-6.891, 10.313, 19.412], [-10.724, 13.832, 19.412], [-4.4, 11.193, 19.412], [-8.234, 14.711, 19.412], [-12.067, 18.23, 19.412], [-3.252, 16.471, 19.412], [-7.086, 19.989, 19.412], [-13.215, 12.952, 19.412], [-2.483, 9.434, 19.412], [-6.317, 12.952, 19.412], [-10.15, 16.471, 19.412], [-1.336, 14.711, 19.412], [-5.169, 18.23, 19.412], [-9.003, 21.748, 19.412], [-3.826, 13.832, 19.412], [-7.66, 17.35, 19.412], [-11.493, 20.869, 19.412], [-2.678, 19.11, 19.412], [-8.808, 12.072, 19.412], [-12.641, 15.591, 19.412], [-4.848, 12.659, 21.557], [-8.681, 16.177, 21.557], [-12.515, 19.696, 21.557], [-3.7, 17.937, 21.557], [-7.534, 21.455, 21.557], [-13.662, 14.418, 21.557], [-2.357, 13.539, 21.557], [-6.191, 17.057, 21.557], [-10.024, 20.576, 21.557], [-1.209, 18.816, 21.557], [-7.338, 11.779, 21.557], [-11.172, 15.298, 21.557], [-4.274, 15.298, 21.557], [-8.107, 18.816, 21.557], [-11.941, 22.335, 21.557], [-5.422, 10.02, 21.557], [-9.255, 13.539, 21.557], [-13.089, 17.057, 21.557], [-2.931, 10.9, 21.557], [-6.764, 14.418, 21.557], [-10.598, 17.937, 21.557], [-1.783, 16.177, 21.557], [-5.617, 19.696, 21.557], [-11.746, 12.659, 21.557]]}, "run_times": ["search of a film's placings with PET-MAD (216 atoms): 169 s on 16 vCPUs (AMD EPYC).", "r²SCAN+rVV10 relaxation of a slab, 5 runs (96 to 216 atoms): 187 to 1,050 s each on 16 vCPUs (AMD EPYC).", "r²SCAN+rVV10 levels of a slab (216 atoms): 340 s on 16 vCPUs (AMD EPYC)."]}